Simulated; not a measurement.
{"formula": "BiGa2S4", "space_group": "P4/nnc", "property": "point defect", "of": {"defect": "N on S's site"}, "method": {"name": "r²SCAN supercell at one k-point, searched from several starting structures in PBEsol, corrected for its size, and set against HSE06's band edges", "program": "VASP 6.6.1, with our DFT code for the band edges and the permittivity, and pydefect 0.10.1 for the correction", "known_error": "Twenty-four acceptors' levels were 0.26 eV from measured ones on average, and mostly too deep, and localised holes were up to 0.8 eV too deep; formation energies were 0.5 eV off for Schottky and Frenkel pairs, nearly all in halides, and a like calculation of neutral oxygen vacancies was 0.8 eV off."}, "notes": ["Charges from +1 to −1 were calculated, in a supercell of 56 atoms whose images lie 10.7 Å apart. There, at one mean-value k-point, away from Γ, VASP relaxed nine defect structures with PBEsol, and then, with r²SCAN, the best at each charge that the defect held. A relaxation stops, often at its first step in the second functional, once it is predicted to gain under 4 meV more in the first or 8 meV in the second, and that gain is counted. One that runs out of steps may have up to 50 meV left. The size correction (after Kumagai and Oba) uses a static permittivity of 9.1 to 17.3 by axis.", "N₂ is taken as no richer than at 1000 K and 1 bar, and all else is at 0 K.", "The remaining notes are on the crystal's structure and ground state.", "Without spin–orbit coupling, the gap in r²SCAN of a compound of Pb, Bi or Po can be far wider than the real one, as it is in PbTe and Bi₂Te₃.", "With spin–orbit coupling a gap in r²SCAN is usually too narrow, so it needn't be nearer the real one than the gap without."], "caution": "Some of these results are doubtful; see the notes after them.", "structure": {"origin_choice": 2, "cell": {"a": 7.594, "c": 12.113}, "sites": [["Bi", "4e", 0.25, 0.25, 0.1201], ["Ga", "4c", 0.25, 0.75, 0.75], ["Ga", "4d", 0.25, 0.75, 0], ["S", "16k", 0.0891, 0.5903, 0.6252]], "relaxed_in": "r²SCAN", "starting_structure": "a calculated one from the Materials Project"}, "values": {"host_band_gap_eV": 3.3, "stable_charges": [1, 0, -1], "transition_levels": [{"charges": "+1/0", "above_valence_band_eV": 0.63, "below_conduction_band_eV": 2.67}, {"charges": "0/-1", "above_valence_band_eV": 0.79, "below_conduction_band_eV": 2.51, "kind": "hole localised at the defect"}], "formation_energy_with_fermi_level_at_valence_band_top_eV": {"+1": 2.28, "0": 2.91, "-1": 3.69}, "formation_energy_with_fermi_level_in_mid_gap_eV": 2.04, "growth_for_these_energies": {"favours_the_defect": "most", "chemical_potentials_from_elements_at_0_K_eV": {"N": -1.03, "S": -0.95}, "in_equilibrium_with": ["elemental Bi", "N₂ gas at 1000 K and 1 bar", "solid Ga₂S₃ from the Materials Project"]}, "unpaired_electrons": {"+1": 0, "0": 1, "-1": 0}, "capture_of_a_carrier": {"charge_before": 0, "captures": "electron", "zero_phonon_line_eV": 2.51, "relaxation_energy_eV": 0.67, "mean_phonon_energy_meV": 28, "huang_rhys_factor": 23.7, "classical_barrier_to_nonradiative_capture_eV": 1.27, "emission_peak_if_radiative_eV": 1.85, "emission_width_at_300_K_eV": 0.46}}, "ground_state": {"method": "r²SCAN", "program": "our DFT code", "energy_above_hull_meV_per_atom": 0, "magnetic_order": "none"}, "notes_on_the_results": {"notes": ["Aligned by the mean electrostatic potential, HSE06's valence-band top lies 0.26 eV below r²SCAN's, and its conduction-band bottom 0.16 eV above r²SCAN's, whose gap is 2.88 eV with the supercell's settings. These values leave out spin–orbit coupling, which narrows the ground state's gap by 0.84 eV. Unless it is said below, a deep level stays put while those edges move, so its depth changes by that edge's shift.", "At the level (0/−1) the hole is localised on a single N (one with 1 Bi and 2 Ga neighbours). Its energy is taken from the orbital that it empties, in the distorted cell with that orbital filled, since r²SCAN would spread it out, and moves with the valence-band top from r²SCAN to HSE06.", "At a charge of −1, it has 2 Ga at 1.90 Å and 1 Bi at 2.19 Å, where S had 2 Ga at 2.29 Å, and lies 0.5 Å off the site. At a charge of +1, it has 2 Ga at 1.93 Å and 1 Bi at 2.14 Å, where S had 2 Ga at 2.29 Å, and lies 0.4 Å off the site, and 2 Bi atoms have moved 0.9 to 1.1 Å off their sites. At a charge of 0 the defect has the localised hole. 67% of its orbital is on one N, with 7% on one S nearby. The N's 2 bonds to Ga, of 1.90 Å, lengthen by 0.04 Å, and its bond to Bi, of 2.19 Å, lengthens by 0.18 Å.", "At a charge of 0 the defect can capture an electron from the conduction-band bottom, which frees 2.51 eV. The atoms then move, by 4.1 amu^½ Å in mass-weighted distance, and give 0.67 eV to phonons, so the emission peaks at 1.85 eV. Of that relaxation, 0.18 eV is the correction for the cell's size, mostly for the ions' polarisation beyond it. The motion and its forces are only those within the cell. By the forces that set off that motion, the phonons' mean energy is 28 meV, and so the Huang–Rhys factor is 24. That makes the band 0.32 eV wide at half its height in the cold, and 0.46 eV at 300 K. The two states' parabolas cross 1.3 eV up, which is the classical barrier to capture without light. Any error in HSE06's gap passes into these energies. Stiff modes rule the phonons' mean energy, so the Huang–Rhys factor is a lower bound. The electron is taken from its band's edge, though by this method it first traps itself in this crystal, by 0.34 eV, which would lower the zero-phonon line by as much. In our tests in GaN, this method's emission peaks were 0.15 to 0.9 eV too low.", "By this method a hole also traps itself in the perfect crystal, by perhaps 0.29 eV, so no more than the rest of its depth binds it to the defect.", "The charge 0 is stable by only 0.08 eV, which is within this method's error, so it may not be stable at all. Only the nearest neighbours are listed, so longer bonds may be left out. In such a compound of Bi, HSE06's gap may be too wide as well as too narrow, and the levels' depths err with it. The edges' error also passes into the formation energies of charged states, and of those with a shallow or localised carrier."]}, "run_times": {"this_property": ["Our DFT code, r²SCAN single point (28 atoms, 18 k-points): 13 s on 4 vCPUs (Intel Xeon 6975P-C).", "Our DFT code, HSE06 single point with band energies (28 atoms, 18 k-points, bands at 4 k-points): 2.9 min on 32 vCPUs (AMD EPYC).", "Our DFT code, r²SCAN single point with band energies (28 atoms, 32 k-points, bands at 4 k-points): 20 s on 4 vCPUs (Intel Xeon 6975P-C).", "Our DFT code, r²SCAN DFPT Γ-point phonons, permittivity and Born charges with their ground state (28 atoms, 18 k-points, further k-points of its own for the field's response): 98 s on 16 vCPUs (AMD EPYC).", "pydefect, finite-size charge corrections, 37 runs: 2 to 5 s each on 4 vCPUs, summing to 1.9 min.", "Its runs, timed or not, include those on the perfect crystal, and any on an element, but not those behind its hull of competing phases."]}}